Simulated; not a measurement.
{"formula": "HfPdAu", "space_group": "C2/m", "property": "plasma frequency and Fermi velocity", "method": {"name": "r²SCAN", "program": "The DFT code and BoltzTraP2 26.3.1", "known_error": "In our tests on 28 metals, its plasma frequencies missed the measured ones by 13% in the median and were mostly too high, most of all in the magnets Fe and FeSn, at 1.7 and 2.6 times the measured."}, "notes": ["BoltzTraP2 interpolated the bands from 516 irreducible k-points. The sums over the Fermi surface are at 300 K, without spin–orbit coupling. The plasma frequency is Drude's, unscreened. All electrons are taken to have one mean free path λ, which isn't calculated. Correlations that make electrons heavier are left out."], "values": {"plasma_frequency_eV": 4.55, "rms_fermi_velocity_1e5_m_per_s": 6.75, "resistivity_times_mean_free_path_1e-16_ohm_m2": 16.5, "lowest_plasma_frequency_eV": 4.23, "highest_plasma_frequency_eV": 4.74, "resistivity_times_mean_free_path_along_best_axis_1e-16_ohm_m2": 15.6, "resistivity_times_mean_free_path_along_worst_axis_1e-16_ohm_m2": 18.5}, "structure": {"cell": {"a": 9.318, "b": 3.497, "c": 6.957, "beta": 111.69}, "sites": [["Hf", "2a", 0, 0, 0], ["Hf", "2c", 0, 0, 0.5], ["Pd", "4i", 0.3402, 0, 0.1687], ["Au", "4i", 0.3339, 0, 0.6713]], "relaxed_in": "r²SCAN", "starting_structure": "a calculated one from the Alexandria database"}, "ground_state": {"method": "r²SCAN", "program": "dft", "energy_above_hull_meV_per_atom": 12, "magnetic_order": "none"}, "notes_on_the_results": {"notes": ["The plasma frequency is 4.74 eV at 2° from c, 4.67 along b and 4.23 at 2° from the normal to the bc plane, with a root mean square of 4.55. On their own k-mesh, these sums have 0.31 states per eV and atom at the Fermi level.", "The resistivity times λ is 15.6 × 10⁻¹⁶ Ω m² along b, 15.9 at 2° from c and 18.5 at 2° from the normal to the bc plane, with a harmonic mean of 16.5.", "The remaining notes are on the crystal's structure and ground state.", "The crystal lies 12 meV per atom above another structure of this formula, one from OQMD in space group I4mm."]}, "run_times": {"this_property": ["r²SCAN single point with band energies, 3 runs (6 atoms, 480 k-points): from 13 s (bands at 209 k-points) to 15 s (bands at 516 k-points) on 16 vCPUs (Intel Xeon), summing to 42 s.", "BoltzTraP2, band interpolation and Boltzmann transport, 2 runs (6 atoms): 6 s (2 bands, 209 irreducible k-points) and 7 s (3 bands, 516 irreducible k-points) on 4 vCPUs (AMD EPYC).", "Together these used 12 vCPU-minutes."]}}